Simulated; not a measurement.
{"formula": "CaCuW2O8", "space_group": "P-1", "property": "band gap and magnetic moments under pressure", "method": {"name": "r²SCAN, from cells of slightly less and more volume with the shape and atoms relaxed, at 0 K", "program": "dft", "known_error": "In our tests of r²SCAN on nine mostly stiff crystals without moments, the gap's dE/d ln V was on average 1.0 eV from the measured one and its dE/dP 7 meV per GPa, though a soft crystal's error per GPa can be many times that, and those tests say nothing of a magnet's slopes."}, "notes": ["The slopes leave out spin–orbit coupling, which can change them.", "The remaining notes are on the crystal's structure and ground state.", "r²SCAN can choose the wrong magnetic order, or give one to a crystal that really has none."], "caution": "Some of these results are doubtful; see the notes after them.", "values": {"gap_slope_with_pressure_meV_per_GPa": 6.9, "gap_slope_with_log_volume_eV": -0.47, "least_direct_gap_slope_with_log_volume_eV": -0.41, "log_moment_slope_with_log_volume": 0.02, "hydrostatic_bulk_modulus_GPa": 68.1}, "structure": {"cell": {"a": 4.853, "b": 5.947, "c": 6.13, "alpha": 68.31, "beta": 88.49, "gamma": 67.88}, "sites": [["Ca", "1a", 0, 0, 0], ["Cu", "1f", 0.5, 0, 0.5], ["W", "2i", 0.2449, 0.5196, 0.6721], ["O", "2i", 0.1615, 0.2977, 0.4884], ["O", "2i", 0.2015, 0.3048, 0.9439], ["O", "2i", 0.2858, 0.7821, 0.7312], ["O", "2i", 0.3565, 0.6992, 0.323]], "relaxed_in": "r²SCAN", "starting_structure": "a calculated one from the Alexandria database"}, "ground_state": {"method": "r²SCAN", "program": "dft", "energy_above_hull_meV_per_atom": 40, "band_gap_eV": 1.48, "band_gap_with_spin_orbit_eV": 1.47, "magnetic_order": "antiferromagnetic"}, "notes_on_the_results": {"notes": ["With 2% less and more volume (steps of 0.02 in ln V), and the shape and atoms relaxed, in the same magnetic order, the pressure changes by +1.42 and −1.30 GPa, which is a bulk modulus of 68.1 GPa. Each 1% of volume changes a by 0.09%, b by 0.11% and c by 0.82%, and the angles too.", "The r²SCAN gap changes by +9 meV when squeezed and by −10 meV when stretched, so dE/d ln V is −0.47 eV and dE/dP is 6.9 meV per GPa.", "The least direct gap changes by +8 meV when squeezed and by −8 meV when stretched, so its dE/d ln V is −0.41 eV and its dE/dP is 6.0 meV per GPa.", "The integral of the spin density's size, which is 0.08 μB per atom, changes by −0.06% when squeezed and by +0.03% when stretched, so d ln m/d ln V is 0.02.", "A slope of under 1 eV in the volume is within the method's error, so even its sign is unsure.", "The remaining notes are on the crystal's structure and ground state.", "Without a U, the gap in r²SCAN of a compound with moments on an open d shell can be several times too narrow."]}, "run_times": {"this_property": ["r²SCAN relaxation in a fixed cell, 11 runs (24 atoms, 140 k-points, spin-polarised): from 39 s (3 steps) to 81 s (5 steps) on 16 vCPUs (AMD EPYC), summing to 12 min.", "r²SCAN single point with band energies, 3 runs (24 atoms, 140 k-points, bands at 95 k-points, spin-polarised): 38 to 50 s each on 16 vCPUs (AMD EPYC), summing to 2.2 min.", "Together these used 3.7 vCPU-hours."]}}